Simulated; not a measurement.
{"formula": "Cs2CrIF6", "space_group": "I4/mmm", "property": "effective masses", "method": {"name": "r²SCAN+U without spin–orbit coupling or phonons, as the bare bands' conductivity masses, averaged over each edge's carriers at 300 K", "program": "The DFT code and BoltzTraP2 26.3.1"}, "notes": ["A carrier's mass is the harmonic mean over directions.", "The distance to the next band is the least at one k-point, among the states within 0.1 eV of the edge.", "A density-of-states mass is that of one band with both spins which would hold as many carriers.", "Spin–orbit coupling on its heavy atoms can change the masses markedly.", "The moments are held in their order, which a real crystal may have lost at 300 K. Another order, even of nearly the same energy, can halve or double a heavy mass.", "Values are capped at 50 mₑ. A heavier mass is only rough, and the interpolation's noise can make it far too light.", "These masses can depend strongly on the U, and with the same U two codes differed by a quarter in one of our tests. Real carriers in such a crystal may hop as small polarons, which are left out.", "Coordinates of k are in the reciprocal axes of the conventional cell.", "The remaining notes are on the crystal's structure and ground state.", "In our tests on five chlorides and bromides, the gap in r²SCAN with a U was up to 1.5 eV too narrow. We have tested no fluoride, whose gap may be several eV too narrow.", "r²SCAN+U can choose the wrong magnetic order, or give one to a crystal that really has none."], "caution": "Some of these results are doubtful; see the notes after them.", "values": {"electron_mass_mₑ": 0.81, "electron_masses_by_direction_mₑ": {"in the ab plane": 11, "along c": 0.28}, "electron_density_of_states_mass_mₑ": 2.3, "effective_density_of_conduction_states_at_300_K_per_cm3": 8.6e+19, "conduction_bottom_at": "near k = (0, 0, 0.49)", "distance_to_the_next_conduction_band_of_its_spin_eV": 2.6, "distance_to_the_conduction_bottom_of_the_other_spin_eV": 0.36, "hole_mass_mₑ": "over 50", "hole_masses_by_direction_mₑ": {"in the ab plane": "over 50", "along c": "over 50"}, "hole_density_of_states_mass_mₑ": 15, "effective_density_of_valence_states_at_300_K_per_cm3": 1.4e+21, "valence_top_at": "Γ", "distance_to_the_next_valence_band_of_its_spin_eV": 0.26, "distance_to_the_valence_top_of_the_other_spin_eV": 0.71}, "structure": {"cell": {"a": 7.197, "c": 8.18}, "sites": [["Cs", "4d", 0, 0.5, 0.25], ["Cr", "2a", 0, 0, 0], ["I", "2b", 0, 0, 0.5], ["F", "4e", 0, 0, 0.242], ["F", "8h", 0.1852, 0.1852, 0]], "relaxed_in": "r²SCAN+U (U = 1 eV on Cr)", "starting_structure": "a calculated one from the Alexandria database"}, "ground_state": {"method": "r²SCAN+U", "program": "dft", "energy_above_hull_meV_per_atom": 119, "magnetic_order": "ferromagnetic", "kind_of_order_is_decided_in_this_method": false}, "notes_on_the_results": {"notes": ["Holes, whose edge lies at Γ: 90 mₑ in the ab plane and 85 along c, with a harmonic mean of 88. Their density-of-states mass, that of one band with both spins which would hold as many carriers as all their valleys do, is 14.5 mₑ. At the edge's own wavevector, the next band of its spin lies 0.47 eV lower. Among the states within 0.1 eV of the edge, that vertical distance falls to about 0.26 eV. The other spin's edge lies about 0.71 eV lower.", "HSE06 puts the valence top near k = (0.25, 0.25, 0.75), so the holes' masses may differ from these.", "The gap of these bands, 1.43 eV, is well under HSE06's, 3.01, but HSE06 can overstate the gaps of such compounds, so either may be the nearer.", "The remaining notes are on the crystal's structure and ground state.", "The magnetic order is undecided, since the lowest states are too close to rank with confidence.", "The gap depends on the order: in r²SCAN+U and on the same k-points, another state, with opposed spins and no net moment, has a gap that is 0.18 eV wider."], "on_the_method": {"known_error": "We have no test on magnets or on bands as narrow as its holes', whose masses depend strongly on the functional and the U, and whose real carriers often hop as small polarons."}}, "run_times": {"this_property": ["r²SCAN+U single point with band energies, 6 runs (10 atoms, 6×6×6 k-mesh, spin-polarised): from 14 s (bands at 36 k-points) to 64 s (bands at 320 k-points) on 16 vCPUs (Intel Xeon), summing to 3.0 min.", "BoltzTraP2, band interpolation and Boltzmann transport (10 atoms, 5 bands, 622 irreducible k-points): 19 s on 4 vCPUs (AMD EPYC).", "Together these used 50 vCPU-minutes."]}}